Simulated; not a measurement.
{"series": "Wet etching of Ge(GeH₃)(SiH₃)(OH)–GeH₃, with 3 further water molecules", "what_changes": "the etchant", "about": "These values are gathered from the members' own records, and the series may have further members that aren't given here. A pair of members is compared in the methods that have both. The methods disagree on it if two put it in opposite orders, each by more than any stated margin, and it's otherwise too close to tell if one is within that margin. Signs are counted likewise. A percentage is null where the mean size is within the margin. Agreement between methods doesn't show that they're right.", "quantities": [{"quantity": "the free-energy barrier at 25 °C, in kJ/mol, as the largest rise from the separate reactants, their complex or an intermediate", "methods_and_checks": ["Each cluster is a free molecule, whose name gives the bond that breaks after a dash, or as atoms 1 and 2 of its SMILES, and one step's rate isn't a film's etch rate. The functionals' values are def2-TZVPD single points by PySCF 2.15.1, in SMD water unless another continuum is named, on B3LYP-D4's structures, which a learned potential proposed, and with B3LYP-D4's vibrations. Any CCSD(T) is Psi4 1.11's DLPNO, with MP2's correction to the basis limit and ωB97M-V's solvation. The separate reactants are the cluster alone, and the etchant with its waters, each at 1 mol/L but for water, which is pure. Every method's barrier is along the path whose top is the lowest found by ωB97M-V, though it may start from a minimum beside that path, and every method's highest free energy is on that same path, which needn't be the lowest by the other methods. These calculations missed their check against measurements. ωB97M-V's barriers are 13 kJ/mol (17%) off on average for molecules in water, and order 49 of 53 clearly different pairs rightly, but its differences are about as far off as the measured ones are large. Against films' etch rates it's 27 kJ/mol (30%) off for Si, Ge and their compounds, and 44 (54%) too low for metals' oxides. It orders only 24 of 35 clear pairs of films rightly, and wrongly makes nitride faster than silica in dilute HF, and Ge slower than Si in H₂O₂.", {"for": ["OH⁻"], "about": "Water's own path also runs in such a bath, so a barrier above water's doesn't mean that this etchant slows the step."}, {"for": ["H₂O₂, as an oxidant", "HO₂⁻, as an oxidant", "peracetic acid, as an oxidant"], "about": "In our oxidations by peroxides, ωB97M-V is on average 14 kJ/mol (about 12% of the barrier) above CCSD(T) at 100 highest saddles whose O–O is over 1.7 Å, by up to 49, but on average level with it at 292 shorter ones. So a barrier with a long O–O is probably too high, and its choice between two mechanisms with unlike O–O lengths is unreliable."}, {"for": ["H₂O₂, as an oxidant", "HO₂⁻, as an oxidant", "peracetic acid, as an oxidant"], "about": "The products' complex is the lowest oxidised form that was found, which may lie further steps beyond the last saddle."}], "members": [{"member": "water", "note": "Direct.", "ωB97M-V": 144.9, "PBE0-D3(BJ)": 143.1, "r²SCAN-D4": 140.4, "LC-ωPBE-D3(BJ)": 158.0, "ωB97M-V in C-PCM": 148.7}, {"member": "OH⁻", "note": "Associative.", "ωB97M-V": 83.2, "PBE0-D3(BJ)": 81.6, "r²SCAN-D4": 67.4, "LC-ωPBE-D3(BJ)": 92.5, "ωB97M-V in C-PCM": 75.2}, {"member": "HF", "note": "Direct.", "ωB97M-V": 131.5, "PBE0-D3(BJ)": 135.2, "r²SCAN-D4": 126.4, "LC-ωPBE-D3(BJ)": 147.4, "ωB97M-V in C-PCM": 141.3}, {"member": "F⁻", "note": "Direct. Its record lists a doubt.", "ωB97M-V": 132.2, "PBE0-D3(BJ)": 131.5, "r²SCAN-D4": 120.0, "LC-ωPBE-D3(BJ)": 146.1, "ωB97M-V in C-PCM": 123.5}, {"member": "HF₂⁻", "note": "Direct.", "ωB97M-V": 147.0, "PBE0-D3(BJ)": 157.7, "r²SCAN-D4": 136.5, "LC-ωPBE-D3(BJ)": 172.8, "ωB97M-V in C-PCM": 155.3}, {"member": "H₂O₂, as an oxidant", "note": "Oxidation in one step. Its record lists a doubt.", "ωB97M-V": 149.2, "PBE0-D3(BJ)": 141.4, "LC-ωPBE-D3(BJ)": 172.5, "ωB97M-V in C-PCM": 153.5}, {"member": "HO₂⁻, as an oxidant", "note": "Oxidation in one step.", "ωB97M-V": 95.7, "PBE0-D3(BJ)": 83.8, "r²SCAN-D4": 50.6, "LC-ωPBE-D3(BJ)": 123.4, "ωB97M-V in C-PCM": 82.9}, {"member": "peracetic acid, as an oxidant", "note": "Oxidation in one step. Its record lists a doubt.", "ωB97M-V": 119.6, "PBE0-D3(BJ)": 107.1, "r²SCAN-D4": 79.4, "LC-ωPBE-D3(BJ)": 140.3, "ωB97M-V in C-PCM": 126.6}]}, {"quantity": "the path's highest free energy above the separate reactants at 25 °C, in kJ/mol", "methods_and_checks": ["Each cluster is a free molecule, whose name gives the bond that breaks after a dash, or as atoms 1 and 2 of its SMILES, and one step's rate isn't a film's etch rate. The functionals' values are def2-TZVPD single points by PySCF 2.15.1, in SMD water unless another continuum is named, on B3LYP-D4's structures, which a learned potential proposed, and with B3LYP-D4's vibrations. Any CCSD(T) is Psi4 1.11's DLPNO, with MP2's correction to the basis limit and ωB97M-V's solvation. The separate reactants are the cluster alone, and the etchant with its waters, each at 1 mol/L but for water, which is pure. Every method's barrier is along the path whose top is the lowest found by ωB97M-V, though it may start from a minimum beside that path, and every method's highest free energy is on that same path, which needn't be the lowest by the other methods. These calculations missed their check against measurements. ωB97M-V's barriers are 13 kJ/mol (17%) off on average for molecules in water, and order 49 of 53 clearly different pairs rightly, but its differences are about as far off as the measured ones are large. Against films' etch rates it's 27 kJ/mol (30%) off for Si, Ge and their compounds, and 44 (54%) too low for metals' oxides. It orders only 24 of 35 clear pairs of films rightly, and wrongly makes nitride faster than silica in dilute HF, and Ge slower than Si in H₂O₂.", {"for": ["OH⁻"], "about": "Water's own path also runs in such a bath, so a barrier above water's doesn't mean that this etchant slows the step."}, {"for": ["H₂O₂, as an oxidant", "HO₂⁻, as an oxidant", "peracetic acid, as an oxidant"], "about": "In our oxidations by peroxides, ωB97M-V is on average 14 kJ/mol (about 12% of the barrier) above CCSD(T) at 100 highest saddles whose O–O is over 1.7 Å, by up to 49, but on average level with it at 292 shorter ones. So a barrier with a long O–O is probably too high, and its choice between two mechanisms with unlike O–O lengths is unreliable."}, {"for": ["H₂O₂, as an oxidant", "HO₂⁻, as an oxidant", "peracetic acid, as an oxidant"], "about": "The products' complex is the lowest oxidised form that was found, which may lie further steps beyond the last saddle."}], "members": [{"member": "water", "ωB97M-V": 144.9, "PBE0-D3(BJ)": 143.1, "r²SCAN-D4": 140.4, "LC-ωPBE-D3(BJ)": 158.0, "ωB97M-V in C-PCM": 148.7}, {"member": "OH⁻", "ωB97M-V": 83.2, "PBE0-D3(BJ)": 81.6, "r²SCAN-D4": 67.4, "LC-ωPBE-D3(BJ)": 92.5, "ωB97M-V in C-PCM": 75.2}, {"member": "HF", "ωB97M-V": 131.5, "PBE0-D3(BJ)": 135.2, "r²SCAN-D4": 126.4, "LC-ωPBE-D3(BJ)": 147.4, "ωB97M-V in C-PCM": 141.3}, {"member": "F⁻", "ωB97M-V": 132.2, "PBE0-D3(BJ)": 131.5, "r²SCAN-D4": 120.0, "LC-ωPBE-D3(BJ)": 146.1, "ωB97M-V in C-PCM": 123.5}, {"member": "HF₂⁻", "ωB97M-V": 147.0, "PBE0-D3(BJ)": 157.7, "r²SCAN-D4": 136.5, "LC-ωPBE-D3(BJ)": 172.8, "ωB97M-V in C-PCM": 155.3}, {"member": "H₂O₂, as an oxidant", "ωB97M-V": 149.2, "PBE0-D3(BJ)": 141.4, "LC-ωPBE-D3(BJ)": 172.5, "ωB97M-V in C-PCM": 153.5}, {"member": "HO₂⁻, as an oxidant", "ωB97M-V": 95.7, "PBE0-D3(BJ)": 83.8, "r²SCAN-D4": 50.6, "LC-ωPBE-D3(BJ)": 123.4, "ωB97M-V in C-PCM": 82.9}, {"member": "peracetic acid, as an oxidant", "ωB97M-V": 119.6, "PBE0-D3(BJ)": 107.1, "r²SCAN-D4": 79.4, "LC-ωPBE-D3(BJ)": 140.3, "ωB97M-V in C-PCM": 126.6}]}, {"quantity": "the free energy of the whole reaction with the neutral reagent, between separate molecules with no explicit water at 25 °C, in kJ/mol", "methods_and_checks": ["Each cluster is a free molecule, whose name gives the bond that breaks after a dash, or as atoms 1 and 2 of its SMILES, and one step's rate isn't a film's etch rate. The functionals' values are def2-TZVPD single points by PySCF 2.15.1, in SMD water unless another continuum is named, on B3LYP-D4's structures, which a learned potential proposed, and with B3LYP-D4's vibrations. Any CCSD(T) is Psi4 1.11's DLPNO, with MP2's correction to the basis limit and ωB97M-V's solvation. The separate reactants are the cluster alone, and the etchant with its waters, each at 1 mol/L but for water, which is pure.", "Against eight measured equilibria, ωB97M-V's net reactions are 28 kJ/mol (109%) too favourable for the four in which HF replaces a borate's OH, and 6 (47%) off on average for the rest.", {"for": ["HF"], "about": "Against the NBS tables (Wagman et al., J. Phys. Chem. Ref. Data 11, Suppl. 2, 1982), ωB97M-V in SMD hydrates a lone HF 14 kJ/mol (43%) too weakly, and a water 4 kJ/mol (16%) too strongly, which by itself makes the side with HF too high."}], "members": [{"member": "water", "ωB97M-V": -11.8, "PBE0-D3(BJ)": 1.7, "r²SCAN-D4": -10.1, "LC-ωPBE-D3(BJ)": -6.5, "CCSD(T)": -4.9, "ωB97M-V in C-PCM": -12.3}, {"member": "HF", "ωB97M-V": -44.2, "PBE0-D3(BJ)": -28.2, "r²SCAN-D4": -43.3, "LC-ωPBE-D3(BJ)": -37.6, "CCSD(T)": -32.7, "ωB97M-V in C-PCM": -42.3}, {"member": "H₂O₂, as an oxidant", "ωB97M-V": -362.1, "PBE0-D3(BJ)": -344.4, "r²SCAN-D4": -355.4, "LC-ωPBE-D3(BJ)": -359.7, "CCSD(T)": -367.6, "ωB97M-V in C-PCM": -357.2}, {"member": "peracetic acid, as an oxidant", "ωB97M-V": -365.5, "PBE0-D3(BJ)": -345.4, "r²SCAN-D4": -349.2, "LC-ωPBE-D3(BJ)": -364.1, "CCSD(T)": -368.3, "ωB97M-V in C-PCM": -358.7}], "agreement": {"margin": 4.0, "all methods": {"on_each_member's_sign": {"agree": 3, "disagree": 0, "too_close_to_tell": 1}, "on_each_pair's_order": {"agree": 5, "disagree": 1}}, "PBE0-D3(BJ) against ωB97M-V": {"on_each_member's_sign": {"agree": 3, "disagree": 0, "too_close_to_tell": 1}, "on_each_pair's_order": {"agree": 5, "disagree": 0, "too_close_to_tell": 1}, "mean_difference": 16.8, "mean_absolute_difference_as_percent_of_the_mean_size": 8.6, "mean_absolute_difference_in_changes_between_members_as_percent_of_their_mean_size": 1.6}, "r²SCAN-D4 against ωB97M-V": {"on_each_member's_sign": {"agree": 4, "disagree": 0}, "on_each_pair's_order": {"agree": 5, "disagree": 0, "too_close_to_tell": 1}, "mean_difference": 6.4, "mean_absolute_difference_as_percent_of_the_mean_size": 3.3, "mean_absolute_difference_in_changes_between_members_as_percent_of_their_mean_size": 3.7}, "LC-ωPBE-D3(BJ) against ωB97M-V": {"on_each_member's_sign": {"agree": 4, "disagree": 0}, "on_each_pair's_order": {"agree": 5, "disagree": 0, "too_close_to_tell": 1}, "mean_difference": 3.93, "mean_absolute_difference_as_percent_of_the_mean_size": 2.0, "mean_absolute_difference_in_changes_between_members_as_percent_of_their_mean_size": 1.3}, "CCSD(T) against ωB97M-V": {"on_each_member's_sign": {"agree": 4, "disagree": 0}, "on_each_pair's_order": {"agree": 5, "disagree": 0, "too_close_to_tell": 1}, "mean_difference": 2.52, "mean_absolute_difference_as_percent_of_the_mean_size": 3.4, "mean_absolute_difference_in_changes_between_members_as_percent_of_their_mean_size": 4.4}, "ωB97M-V in C-PCM against ωB97M-V": {"on_each_member's_sign": {"agree": 4, "disagree": 0}, "on_each_pair's_order": {"agree": 5, "disagree": 0, "too_close_to_tell": 1}, "mean_difference": 3.28, "mean_absolute_difference_as_percent_of_the_mean_size": 1.8, "mean_absolute_difference_in_changes_between_members_as_percent_of_their_mean_size": 1.8}}}]}